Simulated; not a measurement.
{"step": "Rh(acac)(CO)2* → Rh(CO)2* + acac*", "covered_by": "CO*, 6 in the cell, or 3.8 a nm²", "abbreviations": {"acac": "acetylacetonate, C5H7O2"}, "face": "Rh(111)", "about": "Part of a network of reactions for the thermal atomic layer deposition of Rh on itself. The slab was cut from the crystal at rev-vdW-DF2's lattice (a = 3.811 Å), and is 6.6 Å thick, with its lowest 50% of atoms held. In rev-vdW-DF2's tests of this slab with Cl, CO and an adatom, a finer k-mesh than the energies' moved an energy of adsorption by up to 0.01 eV (0.6%), a wider cell (where the site was the same) by 0.04 eV (2.1%), and more held layers by 0.06 eV (3.0%), where the percentages are of those energies' mean size. The clean slab has no moment in rev-vdW-DF2, but r²SCAN+rVV10 has a magnetic state that is 3 meV an atom lower, which isn't used.", "method": "Plane-wave PAW DFT in our DFT code. rev-vdW-DF2 made the structures and vibrations, from starts that learned potentials proposed, and r²SCAN+rVV10, optB88-vdW and RPBE are single points on those structures. optB88-vdW is close kin to rev-vdW-DF2, so their agreement shows little. RPBE has no dispersion, so it binds large fragments too weakly, to the slab and to each other. A star marks what is adsorbed. Energies are electronic, with no zero-point energy unless they say so. PET-MAD ran with D3 dispersion. The slab is Rh100, with its lowest 50 atoms held, in a cell of 1.57 nm² by 25 Å, with a dipole correction. Its k-mesh is 2×2 shifted for structures and 3×3 for energies, which are extrapolated from a Gaussian smearing of 0.2 eV. Each energy had a search for lower electronic states. rev-vdW-DF2's also tested for a magnet, and the other methods have spin only where it found one. In a bond or a structure the slab's atoms are marked (s) and the layer's (l), and z is from the slab's highest atom under the layer alone. Atoms count as bonded within 1.22 times the sum of their covalent radii plus 0.1 Å, and hollows of different stacking aren't told apart. Wavenumbers are with the slab held still, so by the reduced mass the stretch of a bond to one of its atoms is too low, by up to about half where that atom is much the lighter. The layer is held still too, so the stretch of a heavy atom's bond to one of its light atoms can be several times too low. The layer's copies are spectators, and whatever the equation names is added to them. Every structure has that same count, which stay whole on the slab but are arranged anew, and its energy is taken against the layer alone, as its own search arranged it, which needn't be the lowest way. What is added can squeeze the spectators into the rest of a small cell, which can cost more than on a wide face at this coverage. Only a metal atom that is added, bare or in a complex, may bond to spectators, and not if one of its ligands is their like. Any other bond to one counts as another species, and so as another step. Whether such a layer would form, or last at a process's temperature, isn't tested here. Each reactant and product is at its lowest found, in a cell of its own with the whole layer. But Rh(acac)(CO)2* was sought by landing the free molecule, so a lower form may lie behind a barrier. A path may pass through such a form, and the values still count from the given one.", "the_layer_alone_in_rev-vdW-DF2": {"copies_by_their_bonds": {"C to 3 Rh": 6}}, "search": "The learned potential PET-MAD began 32 scans, tried tops in 160 further arrangements of the spectators, and refined the lowest. DFT tried 3 of its lowest paths, and a lower one may exist. Moves between sites, of the spectators too, are taken to be faster than the step.", "known_errors": ["Against 15 barriers of small molecules on Ru, Rh, Ir and NiAl, derived from measurements (three are those of functionals that match molecular beams, one of them RPBE), the mean absolute error was 0.41 eV (46% of the mean size) in rev-vdW-DF2, 0.50 (55%) in r²SCAN+rVV10, 0.35 (39%) in optB88-vdW and 0.16 (18%) in RPBE. On average rev-vdW-DF2 put the 7 from the gas 0.56 eV (77%) too low, the 5 splittings on the surface 0.29 eV (31%) too low and the 3 recombinations 0.28 eV (22%) too high. In rev-vdW-DF2, 29 differences between them of over 0.2 eV (0.87 on average) were 58% off, and 86% had the right sign. So rev-vdW-DF2 missed our pass mark (0.2 eV and 25%, with differences under 50% off and 85% right in sign). RPBE met it. Trends between faces are barely tested. No measured case had a halogen, a precursor or a large ligand, or was on Mo or a silicide.", "In all 26 whole reactions that were checked against tabulated enthalpies (of metal halides, carbonyls and RuO₄), all four methods put the way from the gaseous precursor to the film too far uphill, by a mean 1.6 to 1.9 eV a molecule (47% to 57% of the mean size). Their spread doesn't show this error, and how it's shared among the steps is unknown.", "That check is of clean faces. Among spectators only two values were checked, water's binding among O on Ru and CO's barrier to burning among O on Rh (with 0.44 of a layer, against the measured 0.5), and the mean absolute error was 0.18 eV (20% of the mean size) in rev-vdW-DF2, 0.33 (37%) in r²SCAN+rVV10, 0.18 (21%) in optB88-vdW and 0.27 (30%) in RPBE. These are too few for a pass.", "A lower arrangement may exist. A fragment that is no step's reactant has seldom had such a start.", "Of 161 random states and tops on covered faces, a search twice as long from another seed found one lower by over 0.1 eV for 29 (18%), by 1.12 eV at most, and only a higher one for 25. It found one for 1 of the 2 that had none.", "In 14 random cases with no spin in the narrower cells, VASP's r²SCAN+rVV10 gave the saddles' heights over their two ends within 0.008 eV of this program's on average (1.0% of their mean size), and 0.04 eV at worst."], "outcome": "The top is a saddle that was converged on DFT's forces, with a negative curvature along its mode. DFT relaxations from its two sides gave the structures before and after it. Those could stop at 0.05 eV/Å, so either may be a shelf and no true minimum.", "top_above_the_reactants_eV": {"covered": {"rev-vdW-DF2": 1.03, "r²SCAN+rVV10": 0.99, "optB88-vdW": 1.08, "RPBE": 1.14, "range": "0.15 eV, 14% of their mean size (0.09 eV without RPBE)"}, "clean": {"rev-vdW-DF2": 0.96, "r²SCAN+rVV10": 0.95, "optB88-vdW": 0.98, "RPBE": 0.9}}, "top_above_the_free_molecule_eV": {"covered": {"rev-vdW-DF2": -2.48, "r²SCAN+rVV10": -3.21, "optB88-vdW": -2.51, "RPBE": 0.58, "range": "3.79 eV, 173% of their mean size (0.73 eV without RPBE)", "signs": "differ, but only by RPBE's"}, "clean": {"rev-vdW-DF2": -2.31, "r²SCAN+rVV10": -2.99, "optB88-vdW": -2.29, "RPBE": 0.23}}, "rise_of_the_top_from_the_clean_face_eV": {"rev-vdW-DF2": -0.16, "r²SCAN+rVV10": -0.22, "optB88-vdW": -0.22, "RPBE": 0.35, "range": "0.57 eV, 240% of their mean size (0.06 eV without RPBE)", "signs": "differ, but only by RPBE's"}, "entrance": "PET-MAD pressed the molecule through the layer onto the slab and lifted it off in several ways, and DFT relaxed only the highest point of the lowest one or two, with the height of its centre held and springs that keep its bonds from stretching far, which can raise it. A point whose layer then moved by over 0.8 Å is passed over, so the easiest way in may be lower. It lay 2.7 Å from the slab, and at -0.56 eV against the free molecule in rev-vdW-DF2. So no clear barrier over the gas was seen, but the potential may hide one further in.", "rates": {"about": "By transition-state theory, at kT/h over the highest in free energy of the top and the two sides, with no tunnelling, diffusion or count of equivalent paths. Where two fragments meet, a constant is per site, and is to be multiplied by both coverages. The adsorbate's atoms vibrate harmonically on a rigid slab, with imaginary modes and those under 50 cm⁻¹ raised to that, which understates the entropy of what is loosely bound. They leave out the layer's own vibrations and the entropy of its arrangements. The products apart have no energy here, so no rise to them is counted.", "°C": [200, 300, 400], "forward": {"rev-vdW-DF2_zero_point_change_to_the_top_eV": -0.05, "rev-vdW-DF2_prefactor_over_the_top_at_300_°C_per_s": "4.9e+12", "log10_rate_constant_per_s": {"rev-vdW-DF2": [2.3, 4.1, 5.4], "r²SCAN+rVV10": [2.7, 4.4, 5.7], "optB88-vdW": [1.8, 3.7, 5.1], "RPBE": [1.1, 3.1, 4.6], "range": [1.6, 1.3, 1.1], "range_without_RPBE": [0.9, 0.7, 0.6]}}, "from_the_gas": {"about": "Of an ideal gas that is trapped at every collision, and then either leaves or takes this step, on 15 sites a nm². It assumes a free way to where the path begins, which may be a ready hole in the layer, so the real chance may be orders of magnitude lower.", "collisions_per_site_and_s_at_10_Pa": [5000.0, 4600.0, 4200.0], "log10_chance_per_collision_if_the_way_in_is_free": {"rev-vdW-DF2": [0.0, 0.0, 0.0], "r²SCAN+rVV10": [0.0, 0.0, 0.0], "optB88-vdW": [0.0, 0.0, 0.0], "RPBE": [-12.5, -11.5, -10.7], "range": [12.5, 11.5, 10.7], "range_without_RPBE": [0.0, 0.0, 0.0]}}}, "in_rev-vdW-DF2": {"apart": {"Rh(acac)(CO)2*": "Rh to 3 Rh; C to 1 Rh (×4); O to 1 Rh"}, "along_the_path": {"before": {"eV_against_the_top_on_the_structures_mesh": -0.52, "parting_Rh1–O15_Å": 2.09, "bonded": "Rh to 3 Rh; C to 1 Rh (×4); O to 1 Rh (×2); C to 3 Rh"}, "top": {"eV_against_the_top_on_the_structures_mesh": 0.0, "parting_Rh1–O15_Å": 2.6, "bonded": "Rh to 3 Rh; C to 1 Rh (×3); O to 1 Rh (×2); C to 3 Rh"}, "after": {"eV_against_the_top_on_the_structures_mesh": -0.38, "parting_Rh1–O15_Å": 3.31, "bonded": "Rh to 3 Rh; C to 1 Rh (×3); O to 1 Rh (×2); C to 3 Rh"}}, "at_the_top": {"bonds_to_the_slab_Å": {"Rh1–Rh(s)": [2.46, 2.71, 2.97], "C6–Rh(s)": [2.45], "O7–Rh(s)": [2.09], "C8–Rh(s)": [2.18], "O15–Rh(s)": [2.16], "C16–Rh(s)": [2.02, 2.05, 2.12], "C18–Rh(s)": [2.04]}, "own_bonds_Å": {"C2–C6": 1.51, "C6–O7": 1.3, "C6–C8": 1.46, "C8–C10": 1.46, "C10–C11": 1.5, "C10–O15": 1.28, "Rh1–O17": 2.23, "C16–O17": 1.23, "Rh1–C18": 1.91, "C18–O19": 1.18}, "bader_charge_e": -0.6, "bader_charges_e": {"Rh1": 0.47, "C2": -0.0, "C6": 0.69, "O7": -1.05, "C8": -0.11, "C10": 0.77, "C11": 0.01, "O15": -1.08, "C16": 0.62, "O17": -1.05, "C18": 0.83, "O19": -1.06}, "work_function_eV": {"the_layer_alone": 6.52, "with_it": 5.75}, "wavenumbers_cm-1": "59i 46 58 81 88 96 101 112 128 168 179 191 205 206 209 235 249 285 350 362 374 385 396 403 405 466 506 509 563 616 837 879 913 947 962 982 985 1149 1188 1279 1332 1337 1370 1390 1402 1407 1413 1446 1511 1803 2902 2929 2945 2996 3040 3047 3049", "to_the_nearest_spectators_Å": ["H5–O(l) 2.65", "H4–O(l) 2.72", "H5–O(l) 2.95"], "structure_Å": "Rh1 0.00 0.00 2.13; C2 -5.28 -0.44 2.83; H3 -5.01 -0.73 3.86; H4 -6.15 0.22 2.87; H5 -5.52 -1.39 2.32; C6 -4.06 0.22 2.23; O7 -3.02 -0.55 2.03; C8 -4.00 1.67 2.23; H9 -4.89 2.14 2.66; C10 -2.77 2.41 2.48; C11 -2.81 3.58 3.42; H12 -2.85 3.21 4.45; H13 -3.72 4.19 3.26; H14 -1.91 4.20 3.30; O15 -1.63 2.03 2.06; C16 -0.29 -2.52 1.35; O17 -0.35 -2.17 2.52; C18 1.46 1.23 2.10; O19 2.17 1.65 2.94; Rh(s) -0.21 -0.98 -0.12; Rh(s) -1.54 1.38 0.00; Rh(s) 1.17 1.35 0.09; Rh(s) -4.29 1.38 0.08; Rh(s) -2.94 -0.96 -0.02; Rh(s) -1.58 -3.31 0.00; Rh(s) 1.13 -3.31 0.09; O(l) -5.46 -4.02 2.64; O(l) -8.19 2.00 2.58; O(l) -8.30 -2.36 2.63"}}, "run_times": ["a search for a fragment's layers with the learned potential PET-MAD (162 atoms): 3,281 s on 16 vCPUs (AMD EPYC).", "anneals by molecular dynamics, and relaxations with a learned potential, and not DFT (112 atoms): 115 s on one shared H100.", "relaxations with a learned potential, and not DFT (112 atoms): 1 s on one shared H100.", "rev-vdW-DF2 relaxation of a slab in our DFT code, 4 runs (112 atoms): 135 to 234 s each on 16 vCPUs (AMD EPYC, Intel Xeon).", "rev-vdW-DF2 single point on a slab in our DFT code, with a search for lower electronic states, 3 runs (112 to 131 atoms): 82 to 1,242 s each on 16 vCPUs (AMD EPYC).", "a search for a fragment's poses with the learned potential PET-MAD (119 atoms): 940 s on 16 vCPUs (AMD EPYC).", "a search for a step's saddles with the learned potential PET-MAD, 2 runs (119 to 131 atoms): 2,220 to 6,448 s each on 16 vCPUs (AMD EPYC, Intel Xeon).", "a search for a fragment's poses among spectators with the learned potential PET-MAD (131 atoms): 1,311 s on 16 vCPUs (AMD EPYC).", "rev-vdW-DF2 search for a saddle and its ends in our DFT code, with the learned potential PET-MAD choosing the steps (131 atoms): 2,818 s on 16 vCPUs (Intel Xeon).", "r²SCAN+rVV10 single point on a slab in our DFT code, with a search for lower electronic states, 2 runs (112 to 131 atoms): 452 to 1,873 s each on 16 vCPUs (AMD EPYC, Intel Xeon).", "optB88-vdW single point on a slab in our DFT code, with a search for lower electronic states, 2 runs (112 to 131 atoms): 118 to 556 s each on 16 vCPUs (AMD EPYC, Intel Xeon).", "RPBE single point on a slab in our DFT code, with a search for lower electronic states, 2 runs (112 to 131 atoms): 134 to 163 s each on 16 vCPUs (Intel Xeon).", "rev-vdW-DF2 force constants of an adsorbate by finite differences in our DFT code, 4 runs (131 atoms): 1,142 to 1,641 s each on 16 vCPUs (AMD EPYC, Intel Xeon)."]}